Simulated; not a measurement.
{"formula": "Pd3Sn", "space_group": "Pmmn", "property": "Mössbauer parameters", "of": {"nucleus": "119Sn"}, "method": {"name": "r²SCAN", "program": "dft", "known_error": "In our tests its isomer shifts missed 27 measured ones by 0.12 mm/s on average, and its splittings were typically a quarter off, and too large for tin(II)."}, "notes": ["The parameters are for atoms at rest. Velocities are for the γ ray of 23.87 keV. The splitting has the sign of eQVzz, for the excited level's tabulated quadrupole moment Q of −132 mb (Stone, IAEA, INDC(NDS)-0833, 2021).", "The isomer shift is against CaSnO₃ or SnO₂, from the density at the nucleus by a straight line that is fitted to the measured shifts of 27 sites. How well it ranks similar crystals hasn't been tested.", "Spin–orbit coupling is left out, which can move the gradients at and beside Sn. In our tests it moved some heavy elements' by next to nothing, and Bi's in Bi₂Se₃ by over half."], "structure": {"origin_choice": 2, "cell": {"a": 4.627, "b": 5.756, "c": 4.806}, "sites": [["Pd", "2a", 0.25, 0.25, 0.1833], ["Pd", "4e", 0.25, 0.5006, 0.6833], ["Sn", "2b", 0.25, 0.75, 0.1865]], "relaxed_in": "r²SCAN", "starting_structure": "a guess, made by putting other elements into another crystal's structure, and relaxing or resizing it with learned potentials"}, "values": {"sites": {"Sn": {"isomer_shift_mm_per_s": 1.44, "quadrupole_splitting_mm_per_s": -0.23, "Vzz_1e21_V_per_m2": 2.62, "asymmetry": 0.54, "Vzz_axis": "along b (towards a neighbouring Pd)"}}}, "ground_state": {"method": "r²SCAN", "program": "dft", "energy_above_hull_meV_per_atom": 18, "magnetic_order": "none"}, "notes_on_the_results": {"notes": ["By Löwdin's projections, Sn's valence shell holds 1.34 s and 2.65 p electrons, of which the p orbital along the axis of Vzz holds 0.85 electrons, and the two across it 0.90 each on average. These counts move charge from anions to cations, so they compare only between sites with like neighbours, and to about 0.03 electron. In our tests an imbalance of under 0.2 electron followed the gradient poorly. In a few test crystals an s electron was worth about +3.6 mm/s of shift, and a p electron −0.4.", "The remaining notes are on the crystal's structure and ground state.", "The crystal lies 18 meV per atom above another structure of this formula, a measured one (COD 9004160) in space group Pm-3m."]}, "run_times": {"this_property": ["r²SCAN single point with electric field gradients, 2 runs (8 atoms): 18 s (1,440 k-points) and 36 s (3,120 k-points) on 16 vCPUs (Intel Xeon).", "r²SCAN single point (8 atoms, 672 k-points): 39 s on 4 vCPUs (Intel Xeon).", "Together these used 17 vCPU-minutes."]}}